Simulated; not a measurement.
{"case": "Ni as an interstitial at the interface of SiO₂ on Si(001), graded model", "method": "The results below are calculated by density functional theory, and not measured. Each follows the name of its functional. The learned potential PET-MAD relaxed 323 starting structures. From its lowest, the roomiest holes and displacements of the best, r²SCAN in our DFT code (PAW, 500 eV, Gaussian smearing of 0.1 eV) relaxed 35 to 0.02 eV/Å on a shifted 3×3 k-mesh, and gave the listed sites' values on 6×6. The slab has a dipole correction. Its two ends are held, at the distance that PET-MAD's relaxation or else the clean cell gave, unless r²SCAN's stress across it was over 0.3 GPa and so reset that. HSE06, also in our DFT code, ran on the whole cell at r²SCAN's structures. Its value is its difference from r²SCAN on 3×3, added to r²SCAN's. Taking that on 2×2 instead moves the energies and shifts that are given by up to 0.01 eV. For the lower density, only each region's lowest site, and any undistorted rival of a distorted one, were relaxed again by r²SCAN in a wider cell, with spin where they had it and values on 2×2. The meshes leave a change of under about 0.03 eV between the densities unresolved. A site has spin only where a moment is given. Nothing has spin–orbit coupling.", "check_against_measurements": "This method failed its check against measurements: at Si/SiO₂, r²SCAN missed six segregation energies from silicon's interior by 0.46 eV (root mean square), binding all five donors and acceptors 0.4 to 0.5 eV too weakly, and HSE06 did no better. Four energies that involve the oxide's interior put the dopant 2.5 to 4.6 eV too high there, and five potential steps missed measured changes in the band offset, mostly at unknown densities of dopant, by 1.06 eV, against 0.64 eV for guessing no change. No measurement tested the offsets themselves, which site is lowest, or any interface but SiO₂ on Si and on SiC.", "numerical_checks": "In 13 cases at insulators, r²SCAN single points in VASP came within 0.06 eV of our DFT code's for one segregation energy each and any shift, and a finer k-mesh moved those by up to 0.03 eV. A longer search found one lower site for that energy, of N by 0.18 eV, and a form of Se in Si that only a dense sheet can take.", "limits": "This is one ordered interface at 0 K, with one dopant atom in each cell. It has no steps, dislocations, vacancies, clusters or second phases, which can dominate a real sample, and nothing tests whether so much of the dopant would dissolve.", "interface": "Calculated figures here are r²SCAN's, unless another method is named. The slab has 30 Å of Si(001), at r²SCAN's lattice constant (a = 5.444 Å), under 15 Å of SiO₂. The oxide is one small network of SiO₄ tetrahedra, of about 2.1 g/cm³ on average, which stands in for the glass but repeats with the cell. The middle of its widest cage is about 3.1 Å from the nearest atom. No bond dangles, and hydrogen closes both outer faces. The cell has four Si atoms that bond both to O and to the semiconductor, with which they are counted. They lie over 2.4 Å of height, and of them one has one O neighbour, two have two O neighbours and one has three O neighbours. One O atom bridges two of them. It is from 256 networks that were annealed by switching bonds under a model of springs. Of the denser ones with this bonding, the learned potential PET-MAD picked and annealed four of low energy, and r²SCAN's energies chose among those. A real interface has many local structures, and this is only one. It was relaxed in r²SCAN with its top free, and its outer atoms at both ends are held from then on. Two dozen coolings of 3 ps with PET-MAD, which began at 700 to 1900 K, all returned to it.", "definitions": "The segregation energy is that of the cell with Ni on the lowest site found at the interface, less that with it on the lowest found in one side's interior, both as an interstitial. It is negative where the dopant prefers the interface, which reaches from about 3.1 Å under the boundary to 3.5 Å over it. The boundary is the height at which Si, below, meets SiO₂. The energies in sites count from that lowest site at the interface. Every cell is neutral and has one dopant, so in an interior too the dopants form a sheet. Its carriers can pass to the other side, 1 to 2 nm away, so that reference isn't a bulk crystal's at a set Fermi level. The shift, or potential step, is the rise that the dopant gives to the bands of SiO₂ against those of Si, from the electrostatic potential at each side's deep atoms. Ni was also tried in place of O or Si, with DFT only where the potential put that near the lowest. Sites that replace different atoms are compared at the chemical potentials that the crystals Si and SiO₂ set, which is the oxygen-poor limit, with silica or germania in the quartz form.", "dopant_density_in_1e14_per_cm2": 1.69, "segregation_energy_eV": {"from the interior of Si": {"r2SCAN": -0.18, "HSE06": -0.18}, "from the interior of SiO₂": {"r2SCAN": null, "HSE06": null}}, "potential_step_eV": {"r2SCAN": -0.01, "HSE06": 0.0}, "lowest_site_at_the_interface": {"relaxed_in": "r2SCAN", "place": "the interface", "sort": "as an interstitial", "height_over_the_boundary_A": -2.9, "neighbours": "6 Si at 2.25 to 2.45 Å"}, "partition_energy_eV": {"inside SiO₂ less inside Si": {"r2SCAN": null, "HSE06": null}}, "at_a_lower_density_in_r2SCAN": {"dopant_density_in_1e14_per_cm2": 0.42, "segregation_energy_eV": {"from the interior of Si": -0.19, "from the interior of SiO₂": null}, "potential_step_eV": 0.0, "neighbours_at_the_interface": "6 Si at 2.25 to 2.46 Å"}, "sites": [{"relaxed_in": "r2SCAN", "place": "the interior of Si", "sort": "as an interstitial", "height_over_the_boundary_A": -14.2, "neighbours": "6 Si at 2.29 to 2.36 Å", "counts_as_the_interface": false, "energy_eV": {"r2SCAN": 0.18, "HSE06": 0.18}}, {"relaxed_in": "r2SCAN", "place": "the interior of Si", "sort": "as an interstitial", "height_over_the_boundary_A": -12.9, "neighbours": "6 Si at 2.29 to 2.36 Å", "counts_as_the_interface": false, "energy_eV": {"r2SCAN": 0.19}}, {"relaxed_in": "r2SCAN", "place": "the interface", "sort": "as an interstitial", "height_over_the_boundary_A": -3.0, "neighbours": "6 Si at 2.30 to 2.39 Å", "counts_as_the_interface": true, "energy_eV": {"r2SCAN": 0.32}, "potential_step_eV": {"r2SCAN": -0.05}}, {"relaxed_in": "r2SCAN", "place": "the interface", "sort": "as an interstitial", "height_over_the_boundary_A": -2.9, "neighbours": "6 Si at 2.28 to 2.43 Å", "counts_as_the_interface": true, "energy_eV": {"r2SCAN": 0.02, "HSE06": 0.04}, "potential_step_eV": {"r2SCAN": -0.02, "HSE06": -0.01}}, {"relaxed_in": "r2SCAN", "place": "the interface", "sort": "as an interstitial", "height_over_the_boundary_A": -2.9, "neighbours": "6 Si at 2.25 to 2.45 Å", "counts_as_the_interface": true, "energy_eV": {"r2SCAN": 0.0, "HSE06": 0.0}, "potential_step_eV": {"r2SCAN": -0.01, "HSE06": 0.0}}, {"relaxed_in": "r2SCAN", "place": "the interface", "sort": "as an interstitial", "height_over_the_boundary_A": -1.7, "neighbours": "6 Si at 2.17 to 2.65 Å and 1 O at 2.34 Å", "counts_as_the_interface": true, "energy_eV": {"r2SCAN": 0.63}, "potential_step_eV": {"r2SCAN": 0.04}}, {"relaxed_in": "r2SCAN", "place": "the interior of SiO₂", "sort": "as an interstitial", "height_over_the_boundary_A": 5.5, "neighbours": "2 O at 1.91 to 1.93 Å and 2 Si at 2.45 to 2.82 Å", "counts_as_the_interface": false, "energy_eV": {"r2SCAN": 3.43}, "raises_the_upper_ends_levels_against_the_lowers_by_eV": {"r2SCAN": -0.85}}, {"relaxed_in": "r2SCAN", "place": "the interior of SiO₂", "sort": "as an interstitial", "height_over_the_boundary_A": 5.9, "neighbours": "2 O at 1.95 to 1.96 Å and 1 Si at 2.90 Å", "counts_as_the_interface": false, "energy_eV": {"r2SCAN": 3.42}, "raises_the_upper_ends_levels_against_the_lowers_by_eV": {"r2SCAN": -1.12}}, {"relaxed_in": "r2SCAN", "place": "the interior of SiO₂", "sort": "in place of O", "height_over_the_boundary_A": 8.4, "neighbours": "1 O at 2.10 Å and 2 Si at 2.11 to 2.15 Å", "replaces_atom": 128, "moved_off_that_site_A": 1.1, "counts_as_the_interface": false, "energy_eV": {"r2SCAN": 2.19}, "raises_the_upper_ends_levels_against_the_lowers_by_eV": {"r2SCAN": -0.6}}, {"relaxed_in": "r2SCAN", "place": "the interior of SiO₂", "sort": "in place of O", "height_over_the_boundary_A": 8.5, "neighbours": "1 O at 2.04 Å and 2 Si at 2.12 to 2.13 Å", "replaces_atom": 137, "moved_off_that_site_A": 1.2, "counts_as_the_interface": false, "energy_eV": {"r2SCAN": 2.27}, "raises_the_upper_ends_levels_against_the_lowers_by_eV": {"r2SCAN": 0.17}}], "change_in_an_electrons_potential_energy": {"about": "In r²SCAN, with the dopant on that lowest site: the median over the other atoms in slices of 4 Å, against the deep atoms of Si.", "height_over_the_boundary_A": [-29, -26, -22, -17, -13, -10, -7, -2, 2, 6, 10, 14], "eV": [0.0, 0.0, 0.0, 0.0, 0.0, 0.0, 0.0, -0.02, -0.01, -0.01, -0.01, -0.01]}, "why_null": ["For r²SCAN's segregation energy from SiO₂, HSE06's segregation energy from SiO₂, r²SCAN's partition energy, HSE06's partition energy and the lower density's energy from SiO₂: inside SiO₂ the dopant trades charge with Si, so that its energy there is largely that of charging the slab, and depends on its depth."], "structures": {"about": "Cartesian positions in Å, both relaxed in r²SCAN. The doped one has the lowest site at the interface, and began from PET-MAD's relaxed structure. Atoms count from 1.", "cell": [[7.6995, 0.0, 0.0], [0.0, 7.6995, 0.0], [0.0, 0.0, 59.8779]], "boundary_z": 37.13, "held_atoms": [81, 82, 83, 84, 85, 86, 87, 88, 89, 90, 91, 92, 93, 94, 95, 96, 101, 103, 118, 119, 120, 121, 125, 127, 134, 141, 150, 156, 159], "clean": ["Si 2.568 6.388 47.371", "Si 4.030 1.431 51.737", "Si 6.597 5.967 43.542", "Si 6.561 5.600 51.780", "Si 5.787 2.005 34.659", "Si 5.857 5.680 34.618", "Si 1.823 2.038 34.635", "Si 1.973 5.717 34.680", "Si 5.777 3.834 33.173", "Si 5.808 0.004 33.382", "Si 1.896 0.014 33.392", "Si 1.933 3.883 33.189", "Si 3.851 3.862 31.847", "Si 3.850 0.024 32.026", "Si 0.005 7.698 31.972", "Si 0.009 3.863 31.849", "Si 3.856 1.898 30.569", "Si 3.845 5.834 30.579", "Si 0.018 1.902 30.561", "Si 7.693 5.812 30.549", "Si 5.783 1.913 29.209", "Si 5.764 5.813 29.202", "Si 1.937 1.907 29.198", "Si 1.928 5.809 29.204", "Si 5.772 3.861 27.868", "Si 5.777 0.014 27.820", "Si 1.929 0.007 27.816", "Si 1.933 3.859 27.865", "Si 3.853 3.858 26.494", "Si 3.854 0.010 26.463", "Si 0.002 0.010 26.465", "Si 0.002 3.861 26.503", "Si 3.851 1.941 25.117", "Si 3.854 5.776 25.119", "Si 0.001 1.944 25.123", "Si 0.002 5.775 25.122", "Si 5.777 1.939 23.759", "Si 5.778 5.777 23.758", "Si 1.925 1.939 23.759", "Si 1.927 5.778 23.760", "Si 5.777 3.857 22.392", "Si 5.778 0.008 22.403", "Si 1.926 0.008 22.404", "Si 1.927 3.858 22.393", "Si 3.852 3.857 21.034", "Si 3.852 0.007 21.042", "Si 0.002 0.007 21.040", "Si 0.002 3.857 21.033", "Si 3.852 1.929 19.677", "Si 3.851 5.783 19.677", "Si 0.002 1.930 19.676", "Si 0.002 5.783 19.676", "Si 5.776 1.929 18.315", "Si 5.776 5.781 18.315", "Si 1.927 1.929 18.315", "Si 1.927 5.781 18.315", "Si 5.776 3.855 16.956", "Si 5.776 0.005 16.953", "Si 1.927 0.005 16.953", "Si 1.927 3.855 16.956", "Si 3.851 3.854 15.594", "Si 3.851 0.004 15.593", "Si 0.001 0.004 15.593", "Si 0.001 3.854 15.595", "Si 3.851 1.929 14.233", "Si 3.851 5.778 14.233", "Si 0.001 1.929 14.233", "Si 0.001 5.778 14.233", "Si 5.776 1.928 12.872", "Si 5.776 5.777 12.872", "Si 1.926 1.928 12.872", "Si 1.926 5.777 12.872", "Si 5.775 3.852 11.512", "Si 5.775 0.002 11.512", "Si 1.926 0.002 11.512", "Si 1.926 3.852 11.512", "Si 3.850 3.850 10.153", "Si 3.850 0.000 10.153", "Si 0.001 0.000 10.153", "Si 0.001 3.850 10.153", "Si 3.850 1.925 8.796", "Si 3.850 5.775 8.796", "Si 0.000 1.925 8.796", "Si 0.000 5.775 8.796", "Si 5.775 1.925 7.435", "Si 5.775 5.775 7.435", "Si 1.925 1.925 7.435", "Si 1.925 5.775 7.435", "H 5.775 0.771 6.500", "H 5.775 3.079 6.500", "H 5.775 6.929 6.500", "H 5.775 4.621 6.500", "H 1.925 3.079 6.500", "H 1.925 0.771 6.500", "H 1.925 4.621 6.500", "H 1.925 6.929 6.500", "Si 0.177 2.586 46.601", "Si 3.782 2.265 35.870", "Si 1.968 2.787 40.351", "Si 0.054 5.089 35.896", "Si 3.562 6.149 51.914", "Si 5.222 1.011 42.719", "Si 6.892 2.528 52.227", "Si 1.234 5.495 49.870", "Si 0.532 6.769 38.531", "Si 7.414 2.028 38.225", "Si 2.135 0.528 42.471", "Si 7.648 2.681 35.967", "Si 1.035 5.633 41.309", "Si 4.875 1.760 39.806", "Si 5.565 3.366 44.715", "Si 3.322 1.233 48.821", "Si 3.211 3.492 46.707", "Si 3.588 7.570 38.010", "Si 0.654 2.492 49.526", "Si 0.760 7.583 45.197", "Si 3.961 5.340 35.943", "H 6.819 6.610 52.815", "H 3.142 5.327 53.054", "H 0.042 1.942 53.266", "H 2.922 2.355 52.011", "O 1.807 4.256 40.994", "O 3.630 0.902 42.907", "O 3.693 2.490 47.881", "O 3.697 7.689 52.402", "O 5.963 2.483 38.836", "O 7.405 2.079 50.753", "O 7.341 6.458 44.896", "O 5.580 4.763 43.894", "O 7.361 0.404 38.304", "O 3.516 2.643 39.888", "O 1.212 0.543 43.791", "O 2.082 7.198 38.421", "O 7.496 5.895 50.487", "O 1.323 6.080 48.367", "O 2.015 6.887 45.939", "O 6.767 3.418 45.792", "O 3.627 1.186 37.077", "O 0.258 6.149 39.990", "O 1.409 3.886 49.855", "O 2.456 6.091 50.737", "O 4.260 1.256 50.134", "O 0.161 1.038 46.144", "O 1.773 1.347 49.299", "O 3.419 5.029 47.173", "O 0.106 5.670 37.434", "O 1.650 3.222 46.357", "O 7.663 5.383 42.481", "O 4.461 0.262 39.309", "O 5.377 2.005 52.412", "O 2.099 6.760 41.785", "O 1.592 1.641 41.432", "O 5.844 7.239 42.902", "O 5.568 1.587 41.251", "O 5.809 2.067 43.785", "O 6.939 4.140 52.375", "O 3.506 7.542 48.014", "O 4.115 3.218 45.406", "O 4.997 5.633 51.344", "O 0.955 2.624 39.094", "O 4.197 6.286 37.255", "O 3.854 3.791 36.489", "O 7.491 2.657 48.172"], "doped": ["Si 2.568 6.382 47.369", "Si 4.030 1.430 51.736", "Si 6.600 5.940 43.535", "Si 6.561 5.600 51.780", "Si 5.721 2.028 34.647", "Si 5.850 5.659 34.613", "Si 1.912 2.081 34.606", "Si 2.014 5.709 34.682", "Si 5.765 3.840 33.150", "Si 5.760 -0.030 33.372", "Si 1.955 -0.005 33.391", "Si 1.969 3.912 33.159", "Si 3.864 3.907 31.802", "Si 3.853 0.065 31.970", "Si 0.012 7.733 31.976", "Si 0.018 3.867 31.852", "Si 3.864 1.943 30.528", "Si 3.856 5.871 30.533", "Si 0.027 1.920 30.542", "Si 7.701 5.828 30.567", "Si 5.799 1.938 29.181", "Si 5.789 5.840 29.185", "Si 1.938 1.932 29.169", "Si 1.920 5.833 29.189", "Si 5.786 3.889 27.844", "Si 5.791 0.036 27.797", "Si 1.931 0.027 27.794", "Si 1.935 3.887 27.841", "Si 3.861 3.883 26.474", "Si 3.861 0.028 26.445", "Si 0.010 0.032 26.435", "Si 0.010 3.883 26.473", "Si 3.858 1.961 25.099", "Si 3.861 5.797 25.094", "Si 0.008 1.965 25.093", "Si 0.009 5.797 25.093", "Si 5.781 1.957 23.734", "Si 5.784 5.796 23.731", "Si 1.934 1.958 23.734", "Si 1.935 5.796 23.733", "Si 5.781 3.874 22.365", "Si 5.782 0.026 22.376", "Si 1.933 0.026 22.377", "Si 1.934 3.876 22.366", "Si 3.857 3.872 21.004", "Si 3.857 0.023 21.013", "Si 0.008 0.023 21.013", "Si 0.008 3.872 21.006", "Si 3.856 1.944 19.647", "Si 3.856 5.798 19.647", "Si 0.007 1.944 19.647", "Si 0.006 5.797 19.648", "Si 5.781 1.941 18.285", "Si 5.781 5.794 18.285", "Si 1.931 1.941 18.285", "Si 1.930 5.794 18.285", "Si 5.780 3.866 16.925", "Si 5.780 0.016 16.922", "Si 1.930 0.016 16.922", "Si 1.930 3.866 16.924", "Si 3.854 3.863 15.562", "Si 3.854 0.013 15.561", "Si 0.004 0.013 15.560", "Si 0.004 3.863 15.562", "Si 3.853 1.937 14.200", "Si 3.853 5.786 14.200", "Si 0.003 1.937 14.200", "Si 0.003 5.786 14.200", "Si 5.778 1.933 12.838", "Si 5.778 5.782 12.838", "Si 1.928 1.933 12.838", "Si 1.928 5.782 12.838", "Si 5.777 3.856 11.477", "Si 5.777 0.006 11.477", "Si 1.927 0.006 11.477", "Si 1.927 3.856 11.477", "Si 3.851 3.851 10.116", "Si 3.851 0.002 10.117", "Si 0.002 0.002 10.117", "Si 0.002 3.851 10.116", "Si 3.850 1.925 8.758", "Si 3.850 5.775 8.758", "Si 0.000 1.925 8.758", "Si 0.000 5.775 8.758", "Si 5.775 1.925 7.397", "Si 5.775 5.775 7.397", "Si 1.925 1.925 7.397", "Si 1.925 5.775 7.397", "H 5.775 0.771 6.462", "H 5.775 3.079 6.462", "H 5.775 6.929 6.462", "H 5.775 4.621 6.462", "H 1.925 3.079 6.462", "H 1.925 0.771 6.462", "H 1.925 4.621 6.462", "H 1.925 6.929 6.462", "Si 0.177 2.568 46.597", "Si 3.784 2.246 35.937", "Si 1.970 2.759 40.334", "Si 0.073 5.068 35.854", "Si 3.562 6.149 51.914", "Si 5.220 0.983 42.721", "Si 6.892 2.528 52.227", "Si 1.234 5.494 49.870", "Si 0.529 6.715 38.507", "Si 7.420 1.982 38.200", "Si 2.132 0.498 42.458", "Si 7.653 2.651 35.944", "Si 1.022 5.607 41.287", "Si 4.878 1.729 39.813", "Si 5.563 3.344 44.715", "Si 3.323 1.226 48.822", "Si 3.208 3.483 46.707", "Si 3.590 7.526 38.038", "Si 0.655 2.486 49.525", "Si 0.759 7.563 45.188", "Si 3.980 5.310 35.968", "H 6.819 6.610 52.815", "H 3.142 5.327 53.054", "H 0.042 1.942 53.266", "H 2.922 2.355 52.011", "O 1.796 4.233 40.962", "O 3.628 0.861 42.901", "O 3.693 2.485 47.883", "O 3.697 7.689 52.402", "O 5.972 2.426 38.830", "O 7.405 2.079 50.753", "O 7.343 6.433 44.890", "O 5.583 4.735 43.885", "O 7.374 0.355 38.251", "O 3.522 2.619 39.881", "O 1.207 0.513 43.777", "O 2.088 7.122 38.429", "O 7.496 5.895 50.487", "O 1.323 6.078 48.367", "O 2.015 6.876 45.935", "O 6.764 3.400 45.791", "O 3.607 1.155 37.119", "O 0.229 6.115 39.971", "O 1.406 3.884 49.850", "O 2.456 6.091 50.737", "O 4.262 1.250 50.134", "O 0.161 1.023 46.132", "O 1.775 1.342 49.305", "O 3.416 5.021 47.173", "O 0.119 5.604 37.411", "O 1.649 3.209 46.355", "O 7.663 5.355 42.471", "O 4.455 0.224 39.340", "O 5.377 2.005 52.412", "O 2.085 6.738 41.756", "O 1.598 1.623 41.427", "O 5.847 7.212 42.895", "O 5.570 1.575 41.260", "O 5.799 2.034 43.797", "O 6.939 4.140 52.375", "O 3.506 7.538 48.011", "O 4.112 3.207 45.406", "O 4.997 5.633 51.344", "O 0.963 2.568 39.076", "O 4.230 6.269 37.268", "O 3.860 3.773 36.544", "O 7.492 2.638 48.168", "Ni 7.691 0.963 34.241"]}, "run_times": ["r²SCAN relaxation in our DFT code, 40 runs (163 to 164 atoms): 84 to 2,232 s each on 16 vCPUs (AMD EPYC).", "search of the dopant's sites with the learned potential PET-MAD (163 atoms): 1,016 s on 16 vCPUs (AMD EPYC).", "r²SCAN single point in our DFT code, 21 runs (2 to 164 atoms): 4 to 425 s each on 16 vCPUs (AMD EPYC).", "HSE06 single point in our DFT code, 4 runs (163 to 164 atoms): 118 to 192 s each on 32 vCPUs (AMD EPYC).", "HSE06 single point in our DFT code, 4 runs (163 to 164 atoms): 108 to 119 s each on 16 vCPUs (AMD EPYC).", "r²SCAN relaxation in our DFT code, 3 runs (652 to 653 atoms): 544 to 1,467 s each on 60 vCPUs (Intel Xeon).", "r²SCAN single point in our DFT code, 3 runs (652 to 653 atoms): 261 to 538 s each on 32 vCPUs (AMD EPYC).", "r²SCAN band edges of a bulk crystal in our DFT code, 2 runs (2 atoms): 4 to 5 s each on 16 vCPUs (AMD EPYC).", "HSE06 band edges of a bulk crystal in our DFT code (2 atoms): 6 s on 16 vCPUs (AMD EPYC)."]}